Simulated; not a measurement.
{"formula": "Y8Ge3AsS4", "space_group": "R-3m", "property": "plasma frequency and Fermi velocity", "method": {"name": "r²SCAN", "program": "The DFT code and BoltzTraP2 26.3.1", "known_error": "In our tests on 28 metals, its plasma frequencies missed the measured ones by 13% in the median and were mostly too high, most of all in the magnets Fe and FeSn, at 1.7 and 2.6 times the measured."}, "notes": ["BoltzTraP2 interpolated the bands from 65 irreducible k-points. The sums over the Fermi surface are at 300 K, without spin–orbit coupling. The plasma frequency is Drude's, unscreened. All electrons are taken to have one mean free path λ, which isn't calculated. Correlations that make electrons heavier are left out."], "structure": {"cell": {"a": 8.115, "c": 19.773}, "sites": [["Y", "6c", 0, 0, 0.2488], ["Y", "18h", 0.1653, 0.8347, 0.0849], ["Ge", "9d", 0.5, 0, 0.5], ["As", "3b", 0, 0, 0.5], ["S", "3a", 0, 0, 0], ["S", "9e", 0.5, 0, 0]], "relaxed_in": "r²SCAN", "starting_structure": "a calculated one from the Alexandria database"}, "values": {"plasma_frequency_eV": 2.91, "rms_fermi_velocity_1e5_m_per_s": 6.8, "resistivity_times_mean_free_path_1e-16_ohm_m2": 40.3, "lowest_plasma_frequency_eV": 2.85, "highest_plasma_frequency_eV": 2.93, "resistivity_times_mean_free_path_along_best_axis_1e-16_ohm_m2": 39.2, "resistivity_times_mean_free_path_along_worst_axis_1e-16_ohm_m2": 42.8}, "ground_state": {"method": "r²SCAN", "program": "dft", "energy_above_hull_meV_per_atom": 17, "magnetic_order": "none"}, "notes_on_the_results": {"notes": ["The plasma frequency is 2.93 eV in the ab plane and 2.85 along c, with a root mean square of 2.91. On their own k-mesh, these sums have 0.16 states per eV and atom at the Fermi level.", "The resistivity times λ is 39.2 × 10⁻¹⁶ Ω m² in the ab plane and 42.8 along c, with a harmonic mean of 40.3."]}, "run_times": {"this_property": ["r²SCAN single point with band energies, 3 runs (16 atoms, 5×5×5 k-mesh): from 10 s (bands at 32 k-points) to 41 s (bands at 320 k-points) on 16 vCPUs (AMD EPYC), summing to 61 s.", "BoltzTraP2, band interpolation and Boltzmann transport, 2 runs (16 atoms): 5 s (4 bands, 32 irreducible k-points) and 5 s (5 bands, 65 irreducible k-points) on 4 vCPUs (AMD EPYC).", "Together these used 17 vCPU-minutes."]}}